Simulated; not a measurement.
{"formula": "Sr2Zn2In3", "space_group": "Cmcm", "property": "relaxed structure and formation energy", "method": {"name": "r²SCAN", "program": "dft", "known_error": "On alloys and other crystals with few anions or none in our tests, it missed measured formation enthalpies by 0.05 eV per atom and volumes by 1.5% on average. Its competing phases and elements may have used any of our builds. Put on one zero, their energies agreed within 0.13 meV per atom in nine of ten, but about one magnetic run in fifty ended in another state."}, "notes": ["A learned potential took the relaxation's first steps, and DFT finished it. No distortion of lower symmetry was looked for, except any that an order of spins or orbitals brings, so the crystal may be unstable against one.", "The hull is built from a list of measured and predicted phases of these elements, in the same method. Most of those were relaxed by a learned potential and then loosely by DFT, which in a few left the potential's cell as it was.", "The states at the Fermi level are averaged over about 0.1 eV.", "A label such as Sr1 counts that element's sites, in the structure's order.", "The formation energy is relative to fcc Sr (ferromagnetic in r²SCAN, unlike the real metal; the moments lower that metal by about 8 meV per Sr atom), hcp Zn and tetragonal In.", "Our list of phases has no other structure of this formula, so none was compared."], "values": {"formation_energy_eV_per_atom": -0.384, "energy_above_hull_meV_per_atom": 110, "cohesive_energy_eV_per_atom": 2.35, "band_gap_eV": 0.0, "states_at_fermi_level_per_eV_per_atom": 0.53, "unenhanced_sommerfeld_coefficient_mJ_per_K2_per_mol_of_atoms": 1.26, "density_g_per_cm3": 5.68, "volume_Å3_per_atom": 27.17, "magnetic_order": "none", "dimensions_of_bonding": 3, "is_polar": false, "nearest_neighbours_Å": {"Zn–Zn": 2.66, "Zn–In": 2.71, "Sr–In": 3.33}, "neighbours": {"Sr1": "9 In (4 at 3.43, 1 at 3.51 and 4 at 3.68 Å) and 4 Zn at 3.81 Å", "Sr2": "6 In (2 at 3.33 and 4 at 3.47 Å) and 6 Zn (2 at 3.44 and 4 at 3.48 Å)", "Zn": "1 Zn at 2.66 Å, 4 In (1 at 2.71, 2 at 2.86 and 1 at 3.20 Å) and 5 Sr (1 at 3.44, 2 at 3.48 and 2 at 3.81 Å)", "In1": "6 Zn (4 at 2.86 and 2 at 3.20 Å) and 3 Sr (2 at 3.33 and 1 at 3.51 Å)", "In2": "1 Zn at 2.71 Å, 2 In at 2.78 and 2.84 Å and 6 Sr (2 at 3.43, 2 at 3.47 and 2 at 3.68 Å)"}, "lowest_mixture_of_other_formulas": [{"formula": "SrIn2", "space_group": "P6_3/mmc", "share_of_atoms": 0.6, "formation_energy_eV_per_atom": -0.621, "structure_is_from": "the Materials Project"}, {"formula": "SrZn5", "space_group": "Pnma", "share_of_atoms": 0.343, "formation_energy_eV_per_atom": -0.26, "structure_is_from": "the Materials Project"}, {"formula": "SrIn", "space_group": "Fdd2", "share_of_atoms": 0.057, "formation_energy_eV_per_atom": -0.564, "structure_is_from": "the Materials Project"}], "energy_above_that_mixture_meV_per_atom": 110}, "structure": {"cell": {"a": 4.758, "b": 20.774, "c": 7.697}, "sites": [["Sr", "4c", 0, 0.0539, 0.25], ["Sr", "4c", 0, 0.8348, 0.25], ["Zn", "8f", 0, 0.3181, 0.5769], ["In", "4c", 0, 0.2227, 0.25], ["In", "8f", 0, 0.4367, 0.0695]], "relaxed_in": "r²SCAN", "before_relaxation": {"source": "a calculated one from the Alexandria database", "space_group": "Cmcm", "cell": {"a": 4.769, "b": 20.972, "c": 7.775}, "sites": [["Sr", "4c", 0, 0.0538, 0.25], ["Sr", "4c", 0, 0.8351, 0.25], ["Zn", "8f", 0, 0.3166, 0.5735], ["In", "4c", 0, 0.2227, 0.25], ["In", "8f", 0, 0.4363, 0.0683]]}}, "notes_on_the_results": {"notes": ["No moments survive from a start with parallel spins."]}, "run_times": {"relaxation_and_ground_state": ["The learned potential PET-MAD, first guess at the structure, which DFT may not use (14 atoms): 12 s on 4 vCPUs (AMD EPYC).", "r²SCAN single point, 2 runs (14 atoms): 17 s (36 k-points, spin-polarised) and 22 s (135 k-points, light settings) on 4 vCPUs.", "r²SCAN single point, 2 runs (14 atoms): 17 s (288 k-points) and 18 s (135 k-points, spin-polarised, light settings) on 16 vCPUs (Intel Xeon).", "r²SCAN relaxation (14 atoms, 135 k-points, 5 steps): 22 s on 16 vCPUs (Intel Xeon).", "r²SCAN single point with band energies (14 atoms, 120 k-points, bands at 152 k-points): 18 s on 16 vCPUs (AMD EPYC).", "Together these used 23 vCPU-minutes."]}}